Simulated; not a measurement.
{"formula": "Y4Ni10Ga21", "space_group": "C2/m", "property": "electric field gradients and quadrupole couplings", "method": {"name": "r²SCAN", "program": "our DFT code", "known_error": "In our tests on 74 crystals, 83 quadrupole couplings of various elements lay typically 10% from the measured ones, and within 25% four times in five, though small ones can be far off."}, "notes": ["The gradients are for atoms at rest. Vzz is the tensor's principal value of largest size. A coupling is the size of eQVzz/h, for the isotope's tabulated quadrupole moment Q (Stone, IAEA, INDC(NDS)-0833, 2021). A site's number counts its element's sites in the structure's order."], "caution": "Some of these results are doubtful; see the notes after them.", "structure": {"cell": {"a": 20.776, "b": 4.054, "c": 15.304, "beta": 124.88}, "sites": [["Y", "4i", 0.271, 0, 0.6774], ["Y", "4i", 0.3806, 0, 0.1673], ["Ni", "4i", 0.0012, 0, 0.6845], ["Ni", "4i", 0.1529, 0, 0.3896], ["Ni", "4i", 0.2511, 0, 0.8855], ["Ni", "4i", 0.3687, 0, 0.3966], ["Ni", "4i", 0.4761, 0, 0.8941], ["Ga", "2a", 0, 0, 0], ["Ga", "4i", 0.0397, 0, 0.8686], ["Ga", "4i", 0.1017, 0, 0.4984], ["Ga", "4i", 0.1128, 0, 0.2041], ["Ga", "4i", 0.1258, 0, 0.6937], ["Ga", "4i", 0.2033, 0, 0.0035], ["Ga", "4i", 0.2531, 0, 0.2061], ["Ga", "4i", 0.2995, 0, 0.4973], ["Ga", "4i", 0.3832, 0, 0.9471], ["Ga", "4i", 0.4347, 0, 0.7042], ["Ga", "4i", 0.4949, 0, 0.4102]], "relaxed_in": "r²SCAN", "starting_structure": "a calculated one from the Materials Project"}, "values": {"sites": {"Y1": {"Vzz_1e21_V_per_m2": 4.48, "asymmetry": 0.63}, "Y2": {"Vzz_1e21_V_per_m2": 5.99, "asymmetry": 0.32}, "Ni1": {"Vzz_1e21_V_per_m2": -1.83, "asymmetry": 0.18, "isotope": "61Ni", "quadrupole_coupling_size_MHz": 7.17, "highest_NQR_line_MHz": 3.6}, "Ni2": {"Vzz_1e21_V_per_m2": -1.04, "asymmetry": 0.67, "isotope": "61Ni", "quadrupole_coupling_size_MHz": 4.09, "highest_NQR_line_MHz": 2.19}, "Ni3": {"Vzz_1e21_V_per_m2": 1.09, "asymmetry": 0.94, "isotope": "61Ni", "quadrupole_coupling_size_MHz": 4.27, "highest_NQR_line_MHz": 2.43}, "Ni4": {"Vzz_1e21_V_per_m2": -0.8, "asymmetry": 0.45, "isotope": "61Ni", "quadrupole_coupling_size_MHz": 3.14, "highest_NQR_line_MHz": 1.62}, "Ni5": {"Vzz_1e21_V_per_m2": -1.86, "asymmetry": 0.38, "isotope": "61Ni", "quadrupole_coupling_size_MHz": 7.28, "highest_NQR_line_MHz": 3.72}, "Ga1": {"Vzz_1e21_V_per_m2": 8.83, "asymmetry": 0.45, "Vzz_axis": "at 87° to its shortest bond (to Ni)", "isotope": "69Ga", "quadrupole_coupling_size_MHz": 36.5, "highest_NQR_line_MHz": 18.9}, "Ga2": {"Vzz_1e21_V_per_m2": -4.46, "asymmetry": 0.94, "Vzz_axis": "towards a neighbouring Ga", "isotope": "69Ga", "quadrupole_coupling_size_MHz": 18.5, "highest_NQR_line_MHz": 10.5}, "Ga3": {"Vzz_1e21_V_per_m2": -5.97, "asymmetry": 0.69, "Vzz_axis": "towards a neighbouring Ni", "isotope": "69Ga", "quadrupole_coupling_size_MHz": 24.7, "highest_NQR_line_MHz": 13.3}, "Ga4": {"Vzz_1e21_V_per_m2": 4.58, "asymmetry": 0.65, "Vzz_axis": "at 55° to its shortest bond (to Ni)", "isotope": "69Ga", "quadrupole_coupling_size_MHz": 18.9, "highest_NQR_line_MHz": 10.1}, "Ga5": {"Vzz_1e21_V_per_m2": 3.91, "asymmetry": 0.83, "Vzz_axis": "at 80° to its shortest bond (to Ni)", "isotope": "69Ga", "quadrupole_coupling_size_MHz": 16.2, "highest_NQR_line_MHz": 8.96}, "Ga6": {"Vzz_1e21_V_per_m2": 6.03, "asymmetry": 0.39, "Vzz_axis": "along a", "isotope": "69Ga", "quadrupole_coupling_size_MHz": 24.9, "highest_NQR_line_MHz": 12.8}, "Ga7": {"Vzz_1e21_V_per_m2": 7.12, "asymmetry": 0.26, "Vzz_axis": "at 89° to its shortest bond (to Ni)", "isotope": "69Ga", "quadrupole_coupling_size_MHz": 29.4, "highest_NQR_line_MHz": 14.9}, "Ga8": {"Vzz_1e21_V_per_m2": 2.86, "asymmetry": 0.36, "Vzz_axis": "along a", "isotope": "69Ga", "quadrupole_coupling_size_MHz": 11.8, "highest_NQR_line_MHz": 6.05}, "Ga9": {"Vzz_1e21_V_per_m2": -11.4, "asymmetry": 0.93, "Vzz_axis": "towards a neighbouring Ni", "isotope": "69Ga", "quadrupole_coupling_size_MHz": 47.1, "highest_NQR_line_MHz": 26.7}, "Ga10": {"Vzz_1e21_V_per_m2": 3.72, "asymmetry": 0.41, "Vzz_axis": "towards a neighbouring Ni", "isotope": "69Ga", "quadrupole_coupling_size_MHz": 15.4, "highest_NQR_line_MHz": 7.91}, "Ga11": {"Vzz_1e21_V_per_m2": -1.09, "asymmetry": 0.66, "Vzz_axis": "at 81° to its shortest bond (to Ni)", "isotope": "69Ga", "quadrupole_coupling_size_MHz": 4.51, "highest_NQR_line_MHz": 2.41}}}, "ground_state": {"method": "r²SCAN", "program": "our DFT code", "energy_above_hull_meV_per_atom": 18, "magnetic_order": "none"}, "notes_on_the_results": {"notes": ["At Ga11, a coarser mesh of k-points changes the gradient by 10%.", "By Löwdin's projections, Ga1's p orbital along the axis of Vzz holds 0.64 electrons, and the two across it 0.82 each on average; Ga7's p orbital along the axis of Vzz holds 0.67 electrons, and the two across it 0.82 each on average; Ga9's p orbital along the axis of Vzz holds 0.83 electrons, and the two across it 0.60 each on average. These counts move charge from anions to cations, so they compare only between sites with like neighbours, and to about 0.03 electron. In our tests such counts followed large changes of a gradient, but not always those of about 10%.", "The gradient at Ni1, Ni2, Ni3, Ni4 and Ni5 is less sure than the known error says. In our repeats of gradients over 0.3 × 10²¹ V/m² that passed our other checks, our DFT code's and VASP's sizes differed by over a quarter at 17 of 48 sites of Ni and 12 of 44 of Ir, against 4% of all others.", "At Y1, Y2, Ni1, Ni2, Ni3, Ni4 and Ni5, a coarser mesh of k-points may change the gradient by up to a quarter, or by 0.04 × 10²¹ V/m² where it is small.", "Where the asymmetry is near 1, Vzz's sign and axis say little."]}, "run_times": {"this_property": ["Our DFT code, r²SCAN single point with electric field gradients, 2 runs (35 atoms): 49 s (120 k-points) and 89 s (225 k-points) on 16 vCPUs (AMD EPYC).", "Our DFT code, r²SCAN single point (35 atoms, 192 k-points): 2.0 min on 16 vCPUs (AMD EPYC).", "Together these used 70 vCPU-minutes."]}}